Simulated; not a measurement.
{"series": "Core levels after adsorption of the compounds MMe3 on amorphous SiO₂ with 4.1 OH per nm²", "what_changes": "the central atom M", "about": "These values are gathered from the members' own records, and the series may have further members that aren't given here. A pair of members is compared in the methods that have both. The methods disagree on it if two put it in opposite orders, each by more than any stated margin, and it's otherwise too close to tell if one is within that margin. Signs are counted likewise. A percentage is null where the mean size is within the margin. Agreement between methods doesn't show that they're right.", "quantities": [{"quantity": "shift of the named atom's line from the free molecule's, in eV", "methods_and_checks": ["Plane-wave PAW DFT in VASP 6.6.1, as the difference of total energies with and without a core hole, corrected on a surface for the hole's periodic images. Each functional takes the same structure, which r²SCAN+rVV10 in our DFT code relaxed, mostly from a learned potential's proposal. Each element's binding energies are tied to one measured line, so the functionals' agreement on their size shows little, and it's their changes between members that test them. The runs have a frozen core, and on our test molecules r²SCAN's 2p shifts of Al, Si, P and S were on average 6 to 7% larger than all-electron PySCF's, by up to 0.6 eV, and some metals' were off by as large a share or more. A small shift whose initial- and final-state parts nearly cancel can be off by a larger one. A member with unlike atoms of an element gives the sort that its note names. Unless the quantity names an element, that atom can be of another element from one member to the next, as the one that binds comes first. Outside metals each face has its own zero, its vacuum level, so a change of binding energy between faces includes that of their potentials, and spectra wouldn't show it as it stands. Members can differ in their site and coverage, and their own records have the known errors."], "members": [{"member": "AlMe3", "note": "2p3/2 of Al in AlMe3, bonded to 3 C, and to O of the surface; counted from free AlMe3's Al bonded to 3 C; its sort is unchecked against measurements", "r²SCAN": -1.64, "HSE06": -1.66, "PBEsol": -1.7}, {"member": "GaMe3", "note": "2p3/2 of Ga in GaMe3 (which has no bond to the surface), bonded to 3 C; counted from free GaMe3's Ga bonded to 3 C; its sort is unchecked against measurements", "r²SCAN": -0.91, "HSE06": -0.92, "PBEsol": -0.96}, {"member": "InMe3", "note": "3d5/2 of In in InMe3, bonded to 3 C, and to O of the surface; counted from free InMe3's In bonded to 3 C; its sort is unchecked against measurements", "r²SCAN": -0.81, "HSE06": -0.81, "PBEsol": -0.86}], "agreement": {"margin": 0.1, "all methods": {"on_each_member's_sign": {"agree": 3, "disagree": 0}, "on_each_pair's_order": {"agree": 2, "disagree": 0, "too_close_to_tell": 1}}, "HSE06 against r²SCAN": {"on_each_member's_sign": {"agree": 3, "disagree": 0}, "on_each_pair's_order": {"agree": 2, "disagree": 0, "too_close_to_tell": 1}, "mean_difference": -0.01, "mean_absolute_difference_as_percent_of_the_mean_size": 0.9, "mean_absolute_difference_in_changes_between_members_as_percent_of_their_mean_size": 2.4}, "PBEsol against r²SCAN": {"on_each_member's_sign": {"agree": 3, "disagree": 0}, "on_each_pair's_order": {"agree": 2, "disagree": 0, "too_close_to_tell": 1}, "mean_difference": -0.0533, "mean_absolute_difference_as_percent_of_the_mean_size": 4.8, "mean_absolute_difference_in_changes_between_members_as_percent_of_their_mean_size": 1.2}}}, {"quantity": "C 1s binding energy from the clean face's vacuum level, in eV", "methods_and_checks": ["Plane-wave PAW DFT in VASP 6.6.1, as the difference of total energies with and without a core hole, corrected on a surface for the hole's periodic images. Each functional takes the same structure, which r²SCAN+rVV10 in our DFT code relaxed, mostly from a learned potential's proposal. Each element's binding energies are tied to one measured line, so the functionals' agreement on their size shows little, and it's their changes between members that test them. The runs have a frozen core, and on our test molecules r²SCAN's 2p shifts of Al, Si, P and S were on average 6 to 7% larger than all-electron PySCF's, by up to 0.6 eV, and some metals' were off by as large a share or more. A small shift whose initial- and final-state parts nearly cancel can be off by a larger one. A member with unlike atoms of an element gives the sort that its note names. Unless the quantity names an element, that atom can be of another element from one member to the next, as the one that binds comes first. Outside metals each face has its own zero, its vacuum level, so a change of binding energy between faces includes that of their potentials, and spectra wouldn't show it as it stands. Members can differ in their site and coverage, and their own records have the known errors."], "members": [{"member": "AlMe3", "note": "1s of C in AlMe3, bonded to 3 H and Al; the mean of 2 at 288.09 and 1 at 288.65 in r²SCAN; its sort is unchecked against measurements", "r²SCAN": 288.28, "HSE06": 288.31, "PBEsol": 288.35}, {"member": "GaMe3", "note": "1s of C in GaMe3 (which has no bond to the surface), bonded to 3 H and Ga; the mean of 1 at 288.77 and 2 at 289.11 in r²SCAN; its sort is unchecked against measurements", "r²SCAN": 289.0, "HSE06": 289.02, "PBEsol": 289.05}, {"member": "InMe3", "note": "1s of C in InMe3, bonded to 3 H and In; the mean of 1 at 288.65 and 2 at 289.01 in r²SCAN; its sort is unchecked against measurements", "r²SCAN": 288.89, "HSE06": 288.92, "PBEsol": 288.97}], "agreement": {"margin": 0.1, "all methods": {"on_each_member's_sign": {"agree": 3, "disagree": 0}, "on_each_pair's_order": {"agree": 2, "disagree": 0, "too_close_to_tell": 1}}, "HSE06 against r²SCAN": {"on_each_member's_sign": {"agree": 3, "disagree": 0}, "on_each_pair's_order": {"agree": 2, "disagree": 0, "too_close_to_tell": 1}, "mean_difference": 0.0267, "mean_absolute_difference_as_percent_of_the_mean_size": 0.0, "mean_absolute_difference_in_changes_between_members_as_percent_of_their_mean_size": 1.4}, "PBEsol against r²SCAN": {"on_each_member's_sign": {"agree": 3, "disagree": 0}, "on_each_pair's_order": {"agree": 2, "disagree": 0, "too_close_to_tell": 1}, "mean_difference": 0.0667, "mean_absolute_difference_as_percent_of_the_mean_size": 0.0, "mean_absolute_difference_in_changes_between_members_as_percent_of_their_mean_size": 4.2}}}, {"quantity": "shift from the substrate's own line, of a surface atom that the species has changed, in eV", "methods_and_checks": ["Plane-wave PAW DFT in VASP 6.6.1, as the difference of total energies with and without a core hole, corrected on a surface for the hole's periodic images. Each functional takes the same structure, which r²SCAN+rVV10 in our DFT code relaxed, mostly from a learned potential's proposal. Each element's binding energies are tied to one measured line, so the functionals' agreement on their size shows little, and it's their changes between members that test them. The runs have a frozen core, and on our test molecules r²SCAN's 2p shifts of Al, Si, P and S were on average 6 to 7% larger than all-electron PySCF's, by up to 0.6 eV, and some metals' were off by as large a share or more. A small shift whose initial- and final-state parts nearly cancel can be off by a larger one. A member with unlike atoms of an element gives the sort that its note names. Unless the quantity names an element, that atom can be of another element from one member to the next, as the one that binds comes first. Outside metals each face has its own zero, its vacuum level, so a change of binding energy between faces includes that of their potentials, and spectra wouldn't show it as it stands. Members can differ in their site and coverage, and their own records have the known errors."], "members": [{"member": "AlMe3", "note": "1s of surface O bonded to H and Si, and to Al of the species; its sort is unchecked against measurements", "r²SCAN": 0.54, "HSE06": 0.55, "PBEsol": 0.51}, {"member": "InMe3", "note": "1s of surface O bonded to H and Si, and to In of the species; its sort is unchecked against measurements", "r²SCAN": 0.6, "HSE06": 0.62, "PBEsol": 0.53}], "agreement": {"margin": 0.1, "all methods": {"on_each_member's_sign": {"agree": 2, "disagree": 0}, "on_each_pair's_order": {"agree": 0, "disagree": 0, "too_close_to_tell": 1}}, "HSE06 against r²SCAN": {"on_each_member's_sign": {"agree": 2, "disagree": 0}, "on_each_pair's_order": {"agree": 0, "disagree": 0, "too_close_to_tell": 1}, "mean_difference": 0.015, "mean_absolute_difference_as_percent_of_the_mean_size": 2.6, "mean_absolute_difference_in_changes_between_members_as_percent_of_their_mean_size": null}, "PBEsol against r²SCAN": {"on_each_member's_sign": {"agree": 2, "disagree": 0}, "on_each_pair's_order": {"agree": 0, "disagree": 0, "too_close_to_tell": 1}, "mean_difference": -0.05, "mean_absolute_difference_as_percent_of_the_mean_size": 8.8, "mean_absolute_difference_in_changes_between_members_as_percent_of_their_mean_size": null}}}]}